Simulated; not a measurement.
{"material": "amorphous SiO₂/largely crystalline HfO₂ with an oxide layer of 75% V and 25% W", "family": "dipole layers between amorphous silica and largely crystalline hafnia", "design": {"dopant": "W", "codopant": "V", "share": 75}, "added_cations_1e14_per_cm2": {"V": 5.44, "W": 1.81}, "method": "Learned potentials made this structure. NEP89 quenched the two films, and PET-MAD relaxed them, and then, with every mass set to 25 u, melted the middle of the stack at 5000 K, held it at 3200 K for 4.5 ps, cooled it to 1400 K in 9 ps and then to 100 K, and relaxed it. r²SCAN at 500 eV (PAW, Γ point, dipole correction) then relaxed it for up to 12 steps, towards 0.12 eV/Å. Atoms tagged 0 stayed where the potentials put them, and those tagged 2 moved as one body. The undoped stacks' and crystalline oxides' values were calculated beforehand in the DFT code, with the same PAW files. A threshold shift is the vacuum step of a blank, which is the same stack with a layer of HfO₂, less this stack's.", "check_against_measurements": "This method missed its check: for six elements, differences between mean shifts were 0.32 V off, where 0.25 was allowed and predicting no change gives 0.44. That supports a large change's direction, and not its size. The other quantities are unchecked. No measured shift was compared for V. No measured shift was compared for W.", "limits": "There is no silicon channel, gate metal or fixed charge, and the layer was put at the interface by hand. The potentials have no explicit long-range electrostatics. PET-MAD's energies favour large dipoles more than r²SCAN's do, so it probably exaggerates differences between layers. The slab's free faces can set its gap. The melt's height is fixed by an assumed volume for each oxide, which the added thickness mostly repeats.", "note": "This is one small glass. Its step scatters from glass to glass by 0.6 to 1.2 V, depending on the layer, so only the mean of many is a prediction. A state's shares are as the DFT code divides it among the atoms, and another division would give other shares.", "zero_of_the_shifts": "The blank only adds HfO₂ to HfO₂, which should shift nothing, yet its vacuum step lies 0.26 ± 0.05 V from that of the stack with no layer, for an unknown cause. So the zero of these shifts is unsure by about that much, and those from the blank were mostly more negative than the measured ones. This layer's mean shift is negative from the blank and positive from the stack with no layer, so the calculation doesn't show which way it moves a threshold.", "threshold_shift_of_all_cells_V": {"mean": -0.19, "standard_error": 0.072, "cells": 119, "mean_from_the_stack_with_no_layer": 0.081}, "r2SCAN": {"vacuum_step_hafnia_less_silica_eV": -1.983, "slab_gap_eV": 2.113, "highest_filled_state_shares": {"O": 0.92, "Si": 0.0, "Hf": 0.05, "V": 0.03, "W": 0.0}, "lowest_empty_state_shares": {"O": 0.24, "Si": 0.0, "Hf": 0.01, "V": 0.74, "W": 0.0}, "threshold_shift_V": 0.459, "largest_force_left_eV_per_angstrom": 0.115, "dopants": {"V": {"effective_coordination_number": 3.78, "oxygen_bond_angstrom": 1.715, "share_of_its_oxygens_on_Si": 0.14, "share_of_its_oxygens_on_Hf": 0.48}, "W": {"effective_coordination_number": 4.28, "oxygen_bond_angstrom": 1.832, "share_of_its_oxygens_on_Si": 0.0, "share_of_its_oxygens_on_Hf": 0.67}}, "Si_O_Si_bridges": 47, "oxygens_on_one_Si": 3, "O_O_bonds": 0}, "structure_from_the_learned_potentials": {"cell_angstrom": [10.5, 10.5, 30.0], "elements": "O Si Si O O O Si O O O O Si O Si Si O Si Si O O O Si Si O O O O O O O O O Si O O O Si Si O O O Si O O O O Si O Si O Si O O O O Si O O Si Si O O Si Si O O Si O Si O O O Hf O O Hf O O Hf O O O Hf Hf Hf O O Hf O O Hf O O Hf O O O Hf O O O O O O Hf Hf O O O O O O O O O O O Hf Hf O O O O O O Hf Hf O O Hf O O Hf Hf Hf O O O O Hf O Hf Hf Hf V O O V V O V O O O O W O W O V O V O O O O O O O O O O O", "tags": "11011110011110101111101110110111100101000000001100000110011111001001000012212211222112212211122211111112211121121222122111212212221122222111122111111111111111111111111111111", "positions_angstrom": [[1.508, 2.553, 9.492], [1.619, 7.894, 9.192], [0.545, 3.571, 8.706], [0.422, 2.592, 11.961], [10.471, 4.588, 9.831], [5.865, 8.877, 12.47], [4.701, 2.308, 11.445], [4.433, 6.752, 5.12], [5.133, 9.379, 5.616], [9.253, 9.403, 10.446], [4.857, 5.496, 9.349], [9.968, 6.035, 10.342], [9.249, 0.457, 12.509], [8.955, 9.348, 6.756], [4.742, 9.885, 11.872], [5.259, 4.156, 5.176], [8.527, 6.455, 12.882], [9.549, 9.382, 12.048], [0.63, 9.098, 12.342], [5.7, 3.45, 11.974], [4.183, 2.836, 17.324], [8.358, 6.497, 8.01], [1.973, 9.601, 11.615], [5.092, 1.866, 9.909], [3.17, 2.866, 11.531], [4.256, 7.725, 7.557], [8.59, 6.409, 9.589], [9.845, 6.08, 11.924], [6.817, 6.023, 7.933], [4.897, 0.938, 12.331], [8.672, 8.164, 12.681], [4.736, 8.352, 17.481], [5.688, 0.456, 9.342], [9.848, 2.943, 7.732], [9.446, 10.3, 7.97], [3.334, 9.319, 12.443], [4.066, 5.213, 5.554], [1.747, 2.226, 11.071], [5.896, 3.523, 7.586], [5.955, 1.586, 5.66], [10.474, 4.151, 5.443], [6.244, 3.152, 6.04], [1.408, 8.662, 7.793], [2.59, 8.597, 5.552], [10.284, 9.016, 5.831], [8.441, 7.936, 7.33], [7.139, 4.023, 11.469], [9.525, 1.464, 10.099], [6.064, 0.06, 6.274], [7.864, 3.404, 5.853], [1.165, 8.214, 6.26], [2.559, 4.74, 5.106], [1.379, 4.453, 7.609], [7.285, 0.355, 9.505], [1.913, 0.656, 11.277], [1.242, 4.994, 6.057], [0.971, 6.608, 6.089], [2.531, 6.573, 9.132], [9.473, 1.879, 11.682], [8.879, 0.126, 9.455], [4.968, 9.819, 10.263], [7.041, 4.104, 9.842], [9.262, 3.897, 6.518], [3.867, 6.323, 8.346], [2.248, 8.94, 10.188], [5.434, 0.229, 7.774], [4.122, 8.143, 5.959], [0.31, 7.288, 9.82], [6.134, 4.733, 8.647], [9.126, 5.378, 7.16], [7.634, 10.082, 6.117], [3.843, 5.244, 7.153], [1.72, 6.058, 17.299], [5.593, 7.716, 23.077], [5.592, 10.439, 22.884], [2.194, 0.001, 20.727], [9.092, 7.715, 23.076], [7.344, 5.229, 24.839], [5.84, 4.341, 17.509], [7.286, 0.804, 21.189], [9.095, 10.439, 22.884], [0.342, 2.788, 24.889], [9.092, 3.936, 24.466], [9.143, 4.929, 20.724], [3.866, 7.711, 19.43], [3.841, 5.23, 24.839], [9.09, 2.465, 23.076], [5.249, 10.122, 20.821], [3.842, 8.038, 24.891], [7.342, 2.788, 24.894], [9.314, 0.026, 20.769], [6.188, 5.866, 18.853], [8.666, 8.759, 20.114], [9.094, 9.185, 24.467], [0.343, 8.038, 24.89], [0.343, 10.48, 24.841], [3.329, 0.164, 16.751], [1.777, 4.93, 20.819], [0.436, 1.117, 21.272], [10.292, 6.116, 16.637], [2.227, 1.258, 19.056], [7.355, 6.304, 21.209], [9.052, 6.347, 19.228], [0.341, 5.23, 24.839], [2.093, 3.935, 24.465], [7.44, 7.542, 19.09], [1.851, 4.103, 16.989], [5.817, 8.345, 19.994], [7.342, 10.478, 24.841], [3.879, 1.079, 21.298], [0.58, 9.245, 20.672], [9.094, 5.189, 22.881], [9.758, 8.73, 15.426], [2.093, 10.438, 22.884], [5.593, 5.19, 22.883], [5.593, 2.465, 23.078], [0.25, 3.834, 21.142], [5.593, 3.936, 24.466], [7.342, 6.601, 23.365], [7.332, 9.837, 14.595], [1.998, 7.809, 18.625], [8.779, 0.739, 16.526], [2.093, 2.464, 23.076], [7.731, 8.44, 17.317], [3.842, 2.789, 24.892], [3.842, 1.349, 23.367], [6.921, 2.122, 19.578], [7.343, 8.037, 24.893], [2.092, 5.189, 22.882], [2.093, 9.185, 24.466], [7.507, 3.712, 20.837], [0.319, 6.476, 21.289], [0.342, 6.6, 23.365], [5.593, 9.186, 24.467], [0.341, 1.35, 23.366], [2.092, 7.716, 23.074], [3.842, 10.479, 24.842], [1.035, 5.662, 19.126], [10.27, 9.048, 17.984], [0.142, 7.67, 19.545], [3.895, 6.046, 20.865], [7.342, 1.35, 23.367], [3.842, 6.601, 23.365], [5.813, 5.062, 20.747], [7.193, 0.8, 15.573], [9.493, 3.755, 18.805], [5.111, 5.472, 15.85], [4.562, 10.159, 17.601], [4.318, 6.911, 16.205], [9.38, 3.47, 16.054], [6.437, 8.419, 14.036], [9.148, 5.653, 14.23], [3.785, 6.108, 17.853], [8.83, 1.252, 19.113], [7.577, 5.328, 16.617], [2.548, 2.729, 18.052], [7.258, 2.853, 17.669], [9.429, 2.447, 17.643], [3.559, 8.845, 21.21], [9.156, 9.335, 16.759], [0.63, 2.019, 17.45], [9.069, 5.199, 15.872], [7.152, 6.934, 14.017], [6.963, 2.139, 14.761], [5.434, 3.554, 19.436], [7.432, 5.47, 12.108], [8.288, 2.944, 11.913], [5.708, 0.622, 19.065], [3.716, 9.842, 19.187], [2.772, 3.714, 19.506], [5.877, 0.427, 16.574], [5.082, 8.157, 15.018], [2.758, 6.876, 15.638]]}, "structure_after_r2SCAN": {"cell_angstrom": [10.5, 10.5, 30.0], "elements": "O Si Si O O O Si O O O O Si O Si Si O Si Si O O O Si Si O O O O O O O O O Si O O O Si Si O O O Si O O O O Si O Si O Si O O O O Si O O Si Si O O Si Si O O Si O Si O O O Hf O O Hf O O Hf O O O Hf Hf Hf O O Hf O O Hf O O Hf O O O Hf O O O O O O Hf Hf O O O O O O O O O O O Hf Hf O O O O O O Hf Hf O O Hf O O Hf Hf Hf O O O O Hf O Hf Hf Hf V O O V V O V O O O O W O W O V O V O O O O O O O O O O O", "tags": "11011110011110101111101110110111100101000000001100000110011111001001000012212211222112212211122211111112211121121222122111212212221122222111122111111111111111111111111111111", "positions_angstrom": [[1.524, 2.566, 9.49], [1.64, 7.92, 9.203], [0.545, 3.571, 8.706], [0.454, 2.629, 11.958], [10.492, 4.613, 9.832], [5.962, 9.074, 12.629], [4.708, 2.372, 11.435], [4.433, 6.752, 5.12], [5.133, 9.379, 5.616], [9.219, 9.442, 10.455], [4.854, 5.492, 9.347], [9.995, 6.063, 10.355], [9.302, 0.507, 12.509], [8.955, 9.348, 6.756], [4.8, 9.96, 11.913], [5.259, 4.156, 5.176], [8.572, 6.511, 12.946], [9.594, 9.437, 12.038], [0.679, 9.148, 12.294], [5.721, 3.496, 11.977], [4.555, 3.19, 17.578], [8.358, 6.497, 8.01], [2.038, 9.644, 11.586], [5.082, 1.898, 9.905], [3.186, 2.95, 11.515], [4.256, 7.725, 7.557], [8.63, 6.445, 9.584], [9.838, 6.102, 11.941], [6.817, 6.023, 7.933], [4.884, 1.022, 12.348], [8.731, 8.24, 12.739], [5.07, 8.668, 17.726], [5.709, 0.498, 9.337], [9.848, 2.943, 7.732], [9.446, 10.3, 7.97], [3.394, 9.338, 12.423], [4.066, 5.213, 5.554], [1.779, 2.27, 11.07], [5.896, 3.523, 7.586], [5.955, 1.586, 5.66], [10.474, 4.151, 5.443], [6.244, 3.152, 6.04], [1.408, 8.662, 7.793], [2.59, 8.597, 5.552], [10.284, 9.016, 5.831], [8.441, 7.936, 7.33], [7.166, 4.071, 11.493], [9.574, 1.483, 10.096], [6.064, 0.06, 6.274], [7.864, 3.404, 5.853], [1.165, 8.214, 6.26], [2.559, 4.74, 5.106], [1.379, 4.453, 7.609], [7.31, 0.47, 9.473], [1.994, 0.707, 11.291], [1.242, 4.994, 6.057], [0.971, 6.608, 6.089], [2.536, 6.587, 9.137], [9.506, 1.92, 11.672], [8.887, 0.166, 9.446], [5.072, 9.854, 10.314], [7.06, 4.164, 9.866], [9.262, 3.897, 6.518], [3.867, 6.323, 8.346], [2.301, 9.003, 10.148], [5.434, 0.229, 7.774], [4.122, 8.143, 5.959], [0.36, 7.333, 9.913], [6.134, 4.733, 8.647], [9.126, 5.378, 7.16], [7.634, 10.082, 6.117], [3.843, 5.244, 7.153], [2.051, 6.365, 17.525], [5.981, 8.062, 23.326], [5.98, 10.785, 23.133], [2.573, 0.358, 20.971], [9.48, 8.061, 23.325], [7.732, 5.575, 25.088], [6.194, 4.687, 17.764], [7.668, 1.16, 21.436], [9.483, 10.784, 23.133], [0.73, 3.134, 25.138], [9.48, 4.282, 24.714], [9.546, 5.257, 20.964], [4.238, 8.041, 19.678], [4.229, 5.576, 25.088], [9.478, 2.81, 23.325], [5.623, 10.46, 21.07], [4.23, 8.384, 25.14], [7.73, 3.134, 25.143], [9.695, 0.382, 21.012], [6.556, 6.204, 19.108], [9.066, 9.108, 20.34], [9.482, 9.531, 24.716], [0.731, 8.383, 25.139], [0.731, 10.826, 25.09], [3.722, 0.552, 17.031], [2.173, 5.288, 21.047], [0.808, 1.47, 21.518], [10.666, 6.365, 16.717], [2.577, 1.59, 19.301], [7.743, 6.649, 21.454], [9.428, 6.672, 19.465], [0.729, 5.576, 25.088], [2.481, 4.281, 24.714], [7.817, 7.875, 19.359], [2.185, 4.413, 17.242], [6.195, 8.691, 20.238], [7.73, 10.824, 25.09], [4.262, 1.429, 21.546], [0.956, 9.612, 20.889], [9.482, 5.535, 23.13], [9.988, 8.961, 15.61], [2.481, 10.784, 23.133], [5.981, 5.536, 23.132], [5.981, 2.81, 23.327], [0.655, 4.186, 21.39], [5.981, 4.282, 24.715], [7.73, 6.946, 23.614], [7.597, 10.02, 14.704], [2.372, 8.12, 18.904], [9.109, 0.986, 16.705], [2.481, 2.81, 23.325], [8.076, 8.755, 17.579], [4.23, 3.134, 25.14], [4.23, 1.695, 23.616], [7.292, 2.457, 19.806], [7.731, 8.383, 25.142], [2.48, 5.535, 23.131], [2.481, 9.531, 24.715], [7.909, 4.057, 21.057], [0.712, 6.823, 21.529], [0.73, 6.946, 23.613], [5.981, 9.532, 24.716], [0.729, 1.695, 23.615], [2.48, 8.062, 23.323], [4.23, 10.825, 25.091], [1.373, 5.978, 19.353], [10.674, 9.276, 18.137], [0.51, 8.019, 19.795], [4.277, 6.386, 21.121], [7.73, 1.696, 23.616], [4.23, 6.946, 23.614], [6.207, 5.393, 20.995], [7.547, 0.977, 15.71], [9.898, 4.043, 19.002], [5.478, 5.809, 16.117], [4.95, 10.495, 17.858], [4.664, 7.239, 16.47], [9.708, 3.738, 16.236], [6.672, 8.611, 14.133], [9.294, 5.841, 14.336], [4.133, 6.407, 18.114], [9.195, 1.55, 19.325], [7.958, 5.631, 16.839], [2.91, 3.048, 18.278], [7.618, 3.201, 17.92], [9.786, 2.741, 17.843], [3.94, 9.192, 21.459], [9.501, 9.599, 16.973], [0.98, 2.284, 17.637], [9.393, 5.465, 16.005], [7.239, 7.047, 14.086], [7.301, 2.324, 14.923], [5.802, 3.884, 19.706], [7.462, 5.484, 12.227], [8.313, 2.975, 11.9], [6.084, 0.955, 19.299], [4.097, 10.187, 19.446], [3.128, 4.042, 19.732], [6.289, 0.658, 16.808], [5.411, 8.453, 15.248], [3.101, 7.201, 15.9]]}, "run_times": ["melt and quench of 2 cells with the learned potential PET-MAD, 64 runs (173 atoms): 3,516 to 6,441 s each on 4 vCPUs (AMD EPYC).", "r²SCAN relaxation, 128 runs (173 atoms): 107 to 1,546 s each on 16 vCPUs (AMD EPYC, Intel Xeon).", "HSE06 single point, 4 runs (173 atoms): 647 to 3,188 s each on 16 vCPUs (AMD EPYC, Intel Xeon)."]}